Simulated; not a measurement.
{"formula": "CaNiN", "space_group": "P4/mmm", "property": "relaxed structure and formation energy", "method": {"name": "r²SCAN", "program": "dft", "known_error": "On compounds other than oxides and halides in our tests, it missed measured formation enthalpies by 0.06 eV per atom and volumes by 1.6% on average. Its competing phases and elements may have used any of our builds. Put on one zero, their energies agreed within 0.13 meV per atom in nine of ten, but about one magnetic run in fifty ended in another state."}, "notes": ["A learned potential took the relaxation's first steps, and DFT finished it. No distortion of lower symmetry was looked for, except any that an order of spins or orbitals brings, so the crystal may be unstable against one.", "The hull is built from a list of measured and predicted phases of these elements, in the same method. Most of those were relaxed by a learned potential and then loosely by DFT, which in a few left the potential's cell as it was.", "In our tests the cohesive energies of 22 transition metals missed by 0.4 eV per atom on average, and a compound carries its elements' errors in proportion.", "The formation energy is relative to fcc Ca, ferromagnetic fcc Ni and N₂ molecules.", "Its gap is called direct or indirect in the zone of the magnetic cell, which is 4 times as large as the crystal's primitive cell and folds its bands.", "r²SCAN can choose the wrong magnetic order, or give one to a crystal that really has none."], "caution": "Some of these results are doubtful; see the notes after them.", "structure": {"cell": {"a": 3.559, "c": 3.515}, "sites": [["Ca", "1a", 0, 0, 0], ["Ni", "1d", 0.5, 0.5, 0.5], ["N", "1c", 0.5, 0.5, 0]], "relaxed_in": "r²SCAN", "before_relaxation": {"source": "a calculated one from the Alexandria database", "space_group": "P4/mmm", "cell": {"a": 3.578, "c": 3.536}, "sites": [["Ca", "1a", 0, 0, 0], ["Ni", "1d", 0.5, 0.5, 0.5], ["N", "1c", 0.5, 0.5, 0]]}}, "values": {"formation_energy_eV_per_atom": -0.737, "energy_above_hull_meV_per_atom": null, "cohesive_energy_eV_per_atom": 4.58, "band_gap_eV": 0.15, "gap_is_direct": false, "least_direct_gap_eV": 0.26, "density_g_per_cm3": 4.21, "volume_Å3_per_atom": 14.84, "magnetic_order": "antiferromagnetic", "kind_of_order_is_decided_in_this_method": true, "net_moment_μB_per_formula_unit": 0.0, "dimensions_of_bonding": 3, "is_polar": false, "nearest_neighbours_Å": {"Ni–N": 1.76, "Ca–N": 2.52}, "neighbours": {"Ca": "4 N at 2.52 Å and 8 Ni at 3.07 Å", "Ni": "2 N at 1.76 Å (180° apart) and 8 Ca at 3.07 Å", "N": "2 Ni at 1.76 Å (180° apart) and 4 Ca at 2.52 Å [NNi₂Ca₄ octahedron]"}, "shortest_distances_of_other_pairs_Å": {"Ca–Ca": 3.51, "Ni–Ni": 3.51}, "lowest_mixture_of_other_formulas": [{"formula": "Ca2NiN2", "space_group": "I4/mmm", "share_of_atoms": 0.833, "formation_energy_eV_per_atom": -0.854}, {"formula": "Ni", "share_of_atoms": 0.167}], "energy_above_that_mixture_meV_per_atom": -25}, "measured": ["Measured on CaNiN (P42/mmc): volume 14.98 Å³/atom (diffraction)."], "notes_on_the_results": {"notes": ["Through its 4 N, Ca shares edges with 4 Ca, and corners with 4 Ca (Ca–N–Ca 180°). That count leaves out Ni.", "Calculated moments can open a gap as narrow as this crystal's in one that is really a metal, as r²SCAN's do in TaSe₂, though a real gap may also be wider.", "Along its straight Ni–N chains the spins run two up and two down, with 0.47 μB within each Ni atom's sphere.", "Its energy above the hull isn't given, since the listed energies of the other structures of this formula come from searches without this order's period of four Ni atoms."]}, "run_times": {"relaxation_and_ground_state": ["The learned potential PET-OMat, first guess at the structure, which DFT may not use (3 atoms): 13 s on 4 vCPUs (AMD EPYC).", "r²SCAN single point, 12 runs: from 4 s (3 atoms, 700 k-points, light settings) to 13 s (3 atoms, 686 k-points, spin-polarised, light settings) on 4 vCPUs (Intel Xeon), summing to 82 s.", "r²SCAN relaxation (3 atoms, 864 k-points, 6 steps): 15 s on 4 vCPUs (Intel Xeon).", "r²SCAN relaxation, 3 runs (3 atoms, 4,394 k-points, 4 steps): from 5 s to 13 s (spin-polarised) on 16 vCPUs (AMD EPYC), summing to 30 s.", "r²SCAN single point, 13 runs: from 5 s (3 atoms, 1,000 k-points, light settings) to 58 s (15 atoms, 200 k-points, spin-polarised, light settings) on 4 vCPUs (Intel Xeon), summing to 4.1 min.", "r²SCAN relaxation, 6 runs (spin-polarised): from 13 s (3 atoms, 864 k-points, 6 steps) to 94 s (3 atoms, 4,394 k-points, 4 steps) on 4 vCPUs (Intel Xeon), summing to 4.4 min.", "r²SCAN single point with band energies, 4 runs (12 atoms, 243 k-points, spin-polarised): from 29 s (bands at 44 k-points) to 61 s (bands at 89 k-points) on 4 vCPUs (Intel Xeon), summing to 2.9 min.", "Together these used 61 vCPU-minutes."]}}